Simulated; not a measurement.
{"formula": "NaCoMnSe3", "space_group": "P2_1/m", "property": "relaxed structure and formation energy", "method": {"name": "r²SCAN", "program": "dft", "known_error": "On compounds other than oxides and halides in our tests, it missed measured formation enthalpies by 0.06 eV per atom and volumes by 1.6% on average. Its competing phases and elements may have used any of our builds. Put on one zero, their energies agreed within 0.13 meV per atom in nine of ten, but about one magnetic run in fifty ended in another state."}, "notes": ["A learned potential took the relaxation's first steps, and DFT finished it. No distortion of lower symmetry was looked for, except any that an order of spins or orbitals brings, so the crystal may be unstable against one.", "The hull is built from a list of measured and predicted phases of these elements, in the same method. Most of those were relaxed by a learned potential and then loosely by DFT, which in a few left the potential's cell as it was.", "In our tests the cohesive energies of 22 transition metals missed by 0.4 eV per atom on average, and a compound carries its elements' errors in proportion.", "A label such as Se1 counts that element's sites, in the structure's order.", "Our list of phases has no other structure of this formula, so none was compared.", "Its gap is called direct or indirect in the zone of the magnetic cell, which is twice as large as the crystal's primitive cell and folds its bands.", "r²SCAN's large moments can open a gap in a chalcogenide or pnictide of Fe, Co or Ni that is really a metal, as FeSe is, though a real gap may also be over twice as wide.", "r²SCAN can choose the wrong magnetic order, or give one to a crystal that really has none."], "caution": "Some of these results are doubtful; see the notes after them.", "values": {"formation_energy_eV_per_atom": -0.751, "energy_above_hull_meV_per_atom": 55, "cohesive_energy_eV_per_atom": 3.52, "band_gap_eV": 0.07, "gap_is_direct": false, "least_direct_gap_eV": 0.62, "density_g_per_cm3": 4.58, "volume_Å3_per_atom": 22.56, "magnetic_order": "antiferromagnetic", "kind_of_order_is_decided_in_this_method": true, "net_moment_μB_per_formula_unit": 0.0, "dimensions_of_bonding": 3, "is_polar": false, "nearest_neighbours_Å": {"Co–Se": 2.38, "Mn–Se": 2.51, "Na–Se": 2.99}, "neighbours": {"Na": "7 Se at 2.99 to 3.29 Å", "Co": "4 Se (1 at 2.38 and 3 at 2.41 Å) and 2 Co at 2.85 Å [CoSe₄ tetrahedron, angles 100 to 117°]", "Mn": "5 Se (2 at 2.51, 2 at 2.52 and 1 at 2.63 Å) [MnSe₅ square pyramid]", "Se1": "1 Co at 2.38 Å, 2 Mn at 2.51 Å and 2 Na at 3.27 Å", "Se2": "3 Mn (2 at 2.52 and 1 at 2.63 Å) and 2 Na at 2.99 Å", "Se3": "3 Co at 2.41 Å and 3 Na (2 at 3.08 and 1 at 3.29 Å)"}, "shortest_distances_of_other_pairs_Å": {"Co–Mn": 3.49, "Mn–Mn": 3.49, "Na–Co": 3.62, "Na–Na": 3.68, "Na–Mn": 3.71}, "lowest_mixture_of_other_formulas": [{"formula": "Na2Mn2Se3", "space_group": "C2/c", "share_of_atoms": 0.538, "formation_energy_eV_per_atom": -1.138, "structure_is_from": "the Materials Project"}, {"formula": "Co3Se4", "space_group": "Fd-3m", "share_of_atoms": 0.269, "formation_energy_eV_per_atom": -0.339, "structure_is_from": "the Materials Project"}, {"formula": "NaCo4Se8", "space_group": "C2/m", "share_of_atoms": 0.167, "formation_energy_eV_per_atom": -0.464, "structure_is_from": "our own calculations"}, {"formula": "MnSe", "space_group": "F-43m", "share_of_atoms": 0.026, "formation_energy_eV_per_atom": -0.94, "structure_is_from": "the Materials Project"}], "energy_above_that_mixture_meV_per_atom": 55}, "structure": {"cell": {"a": 7.167, "b": 3.683, "c": 10.711, "beta": 106.73}, "sites": [["Na", "2e", 0.2881, 0.25, 0.3074], ["Co", "2e", 0.0883, 0.25, 0.6016], ["Mn", "2e", 0.6576, 0.25, 0.1253], ["Se", "2e", 0.095, 0.25, 0.825], ["Se", "2e", 0.5796, 0.25, 0.8701], ["Se", "2e", 0.7527, 0.25, 0.4712]], "relaxed_in": "r²SCAN", "before_relaxation": {"source": "a calculated one from the Alexandria database", "space_group": "P2_1/m", "cell": {"a": 7.833, "b": 3.662, "c": 9.147, "beta": 110.42}, "sites": [["Na", "2e", 0.2398, 0.25, 0.2674], ["Co", "2e", 0.0801, 0.25, 0.6033], ["Mn", "2e", 0.6922, 0.25, 0.1668], ["Se", "2e", 0.099, 0.25, 0.8612], ["Se", "2e", 0.5482, 0.25, 0.8654], ["Se", "2e", 0.76, 0.25, 0.4549]]}}, "notes_on_the_results": {"notes": ["The crystal's relaxation moved far from the starting structure.", "Through its 7 Se, Na shares faces with 2 Na, edges with 2 Na, 3 Co and 2 Mn, and corners with 5 Co and 6 Mn. Through its 4 Se, Co shares edges with 3 Na and 2 Co, and corners with 5 Na, 2 Co (Co–Se–Co 100°) and 2 Mn. Through its 5 Se, Mn shares edges with 2 Na and 4 Mn, and corners with 6 Na and 2 Co.", "The formation energy is relative to bcc Na, ferromagnetic fcc Co (lower in r²SCAN than its usual form), antiferromagnetic δ-Mn (lower in r²SCAN than its usual form) and trigonal Se.", "The MnSe in the mixture lies 40 meV per atom below its usual form, which is in space group Fm-3m (COD 1541251)."]}, "run_times": {"relaxation_and_ground_state": ["The learned potential PET-OMat, first guess at the structure, which DFT may not use (12 atoms): 9 s on 4 vCPUs (AMD EPYC).", "r²SCAN single point (12 atoms, 48 k-points, spin-polarised): 33 s on 4 vCPUs (Intel Xeon).", "r²SCAN single point, 49 runs (spin-polarised): from 8 s (12 atoms, 120 k-points, light settings) to 72 s (12 atoms, 336 k-points) on 16 vCPUs, summing to 23 min.", "r²SCAN relaxation, 16 runs (spin-polarised): from 21 s (24 atoms, 80 k-points, 2 steps) to 7.3 min (24 atoms, 100 k-points, 22 steps) on 16 vCPUs, summing to 30 min.", "r²SCAN single point with band energies, 3 runs (24 atoms, 168 k-points, spin-polarised): from 42 s (bands at 41 k-points) to 1.8 min (bands at 61 k-points) on 16 vCPUs, summing to 3.9 min.", "Together these used 15 vCPU-hours."]}}